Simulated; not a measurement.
{"formula": "BaSrLa2Ir", "space_group": "P4/mmm", "property": "orbital make-up of the electronic states", "method": {"name": "r²SCAN, with Löwdin's projections of the states", "program": "our DFT code", "known_error": "In our tests on 61 crystals, our DFT code and VASP agreed within 0.05 eV on a centre and 1 point on a share nine times in ten, but another choice of orbitals often changes a share by 10 to 60% of itself, and typically moves a centre by 0.1 eV, or by 0.3 for an early metal's d and 0.7 for a metal's p."}, "notes": ["Our DFT code projects the states on free atoms' orbitals, made orthogonal by Löwdin's method, and our own script averages over energy, so counts and shares are approximate.", "A shell's centre is the mean energy of the middle 80% of its filled states, over all its element's atoms, and its marks are the means around their 10% and 90% points. Its count includes its share of the bonds, so a formally empty shell has one too.", "Energies are from the Fermi level, and states are counted down to −12 eV, or −17 for Ba 5p and La 5d. A shell may have gaps between its marks, so its centre is a mean and needn't be a level. Weight in a distant band can pull a mark far out, and the centre too.", "Densities of states are of both spins, and are converged to about 5%, except beside narrow peaks and in dips. Those at the Fermi level are averaged over about 0.1 eV, so beside a steep edge they take in its tail.", "The rest of the states lies in shells that aren't named, such as most elements' outer s, or in no orbital, as between the atoms. Most metals' empty p shells aren't projected on, so their neighbours' counts and shares take in part of that weight.", "The empty d shells of Ba and Sr are projected on for the shares, and not for the counts.", "The d shells of Ba, Sr and La are wide enough to take in part of the neighbours' states, so their weight in the filled states and at the Fermi level can be too high.", "The f shell of La is empty in the free atom, so its count is mixed in from other states, and its weight in the filled states and at the Fermi level depends much on the projection.", "These states are calculated without spin–orbit coupling, which would split Ba 5p and Ir 5d."], "values": {"filled_shells": {"Ba 5p": {"electrons_per_atom": 5.9, "centre_eV": -14.54, "lower_mark_eV": -14.6, "upper_mark_eV": -14.5}, "La 5d": {"electrons_per_atom": 2.3, "centre_eV": -1.56, "lower_mark_eV": -3.4, "upper_mark_eV": -0.2}, "La 4f": {"electrons_per_atom": 0.2, "centre_eV": -1.9, "lower_mark_eV": -2.9, "upper_mark_eV": -0.3}, "Ir 5d": {"electrons_per_atom": 8.1, "centre_eV": -2.59, "lower_mark_eV": -3.2, "upper_mark_eV": -1.8}}, "states_at_the_fermi_level_per_eV_per_atom": 0.81, "mean_states_per_eV_per_atom_in_ranges_from_the_fermi_level": {"−1.5 to 0 eV": 0.85, "−0.3 to 0 eV": 0.86, "0 to 0.3 eV": 0.62, "0 to 1.5 eV": 1.38}, "shares_at_the_fermi_level_percent": {"La 5d": 40, "Ba 5d": 26, "Sr 4d": 11, "Ir 5d": 4, "La 4f": 4, "the rest": 15}, "states_at_the_fermi_level_per_eV_per_atom_of_its_element": {"Ba 5d": 1.03, "Sr 4d": 0.45, "La 5d": 0.82, "La 4f": 0.075, "Ir 5d": 0.18}}, "structure": {"cell": {"a": 5.683, "c": 6.32}, "sites": [["Ba", "1a", 0, 0, 0], ["Sr", "1c", 0.5, 0.5, 0], ["La", "2e", 0, 0.5, 0.5], ["Ir", "1d", 0.5, 0.5, 0.5]], "relaxed_in": "r²SCAN", "starting_structure": "a calculated one from the Alexandria database"}, "ground_state": {"method": "r²SCAN", "program": "our DFT code", "energy_above_hull_meV_per_atom": 96, "magnetic_order": "none"}, "notes_on_the_results": {"notes": ["Within 1.5 eV of the Fermi level the density of states, per eV and atom and averaged over about 0.1 eV, is highest (2.07) at +1.15 eV. Within 1.5 eV of the Fermi level it is lowest (0.57) at +0.15 eV."]}, "run_times": {"this_property": ["Our DFT code, r²SCAN single point with density of states, 2 runs (5 atoms, 6×6×6 k-mesh, 1,584-point k-mesh for the density of states): 72 s to 2.0 min each on 4 vCPUs (Intel Xeon).", "Of these, the runs added for the analysis of the shells (methods run: r²SCAN) used 8.0 vCPU-minutes.", "Of these, the runs added for the analysis of the Fermi level (methods run: r²SCAN) used 4.8 vCPU-minutes.", "A calculation may also rest on runs that weren't added for it."]}}